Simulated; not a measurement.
{"formula": "BaPd2Si2", "space_group": "C2/m", "property": "optical response and colour of a metal", "method": {"name": "r²SCAN", "program": "dft", "known_error": "In our tests on 21 metals, its reflectance near 633 nm missed the measured one by 4 percentage points in the median, but by 19 to 28 in copper, TiN and AuAl₂, and in an earlier test by 38 in VN."}, "notes": ["The spectrum is that of independent particles, without local fields or spin–orbit coupling. The free electrons' damping isn't calculated, but taken as 0.1 eV. The transitions between bands are smeared by 0.1 eV, and their lifetimes, which would smooth peaks and dips, are left out.", "A reflectance is a flat surface's at normal incidence, and the colour is that of its mirror reflection in daylight. They and ε are means over polarisations. The film is free-standing and has that mean ε, and the sunlight is AM1.5G. The sphere is far smaller than the wavelength, and a value for a range is a mean over photon energy.", "The lowest plasmon is taken as the first energy at which ε₁ rises through zero with an ε₂ under 2, or under 5 if that zero is sharp. The strongest peak of energy loss can lie far higher. Over 8 eV ε₁ often grazes zero, so the plasmon can be many eV wide, and another zero could have counted. Its energy hasn't been tested against measurement."], "caution": "The crystal's structure or ground state is in some doubt; see the notes after the results.", "values": {"unscreened_plasma_energy_of_free_electrons_eV": 3.67, "least_unscreened_plasma_energy_over_polarisations_eV": 3.47, "polarisation_of_plasmon_and_onset": "in the direction in which the crystal conducts best", "lowest_plasmon_eV": 11.72, "interband_onset_eV": null, "reflectance_percent": {"450 nm": 40, "550 nm": 45, "633 nm": 49, "650 nm": 49}, "permittivity_at_633_nm": {"ε1": -0.73, "ε2": 16}, "interband_ε2": {"0.5 eV": 18, "0.75 eV": 15, "1 eV": 11, "1.25 eV": 12, "1.5 eV": 18, "2 eV": 16, "3 eV": 6.7, "5 eV": 5.8}, "plasmonic_quality_−ε1/ε2_at_633_nm": 0.05, "colour_CIELAB": {"L*": 73, "a*": 1, "b*": 7, "C*": 7}, "sunlight_absorbed_by_an_opaque_piece_percent": 53, "daylight_through_a_10_nm_film_percent": 35, "width_of_hyperbolic_range_eV": 0.0, "absorption_of_a_small_sphere_in_water_um2_per_um3": {"400 to 700 nm": 22, "700 to 1350 nm": 8.1}, "mean_interband_ε2_from_800_to_2500_nm": 14}, "structure": {"cell": {"a": 5.618, "b": 6.995, "c": 6.182, "beta": 111.62}, "sites": [["Ba", "2a", 0, 0, 0], ["Pd", "4h", 0, 0.2029, 0.5], ["Si", "4i", 0.3718, 0, 0.6358]], "relaxed_in": "r²SCAN", "starting_structure": "a calculated one from the Alexandria database"}, "ground_state": {"method": "r²SCAN", "program": "dft", "energy_above_hull_meV_per_atom": 25, "magnetic_order": "none"}, "notes_on_the_results": {"notes": ["The free electrons' plasma energy is 3.67 eV (4.0 at 13° from a, 3.5 at 35° from c and 3.5 along b). The plasmon is given for light polarised in the direction in which the crystal conducts best. That polarisation's ε₁ first rises through zero at 1.10 eV, but with an ε₂ of 13 that is too damped to count as a plasmon. The lowest zero that is sharp, or has little loss, is the plasmon at 11.72 eV.", "Up to 8 eV, the mean ε₂ of the transitions between bands has local peaks of 21 at 1.6 eV and 8.1 at 4.2 eV. For light polarised in the direction in which the crystal conducts best, the ε₂ of the transitions between bands is already over 1 at 0.3 eV, the lowest energy that is looked at, so no onset is given. A clear window, in which it stays under 1 just above the plasmon, is looked for only where the plasmon lies under 5 eV.", "At 633 nm, by axis, ε is −4.0 + 19i along b, 0.07 + 20i at 21° from a and 1.8 + 9.5i at 43° from c. Depending on the polarisation, the reflectance runs from 34 to 57%, a contrast of 23 points.", "The absorption of a small sphere of it in water has no strong, clear peak between 0.5 and 5 eV, but rises to 69 μm² per μm³ by 5 eV. The sphere's plasmon needs ε₁ near −3.5 and a small ε₂.", "From 6.03 eV to 8 eV, the highest that is looked at, ε₁ is negative for one polarisation and positive for another, and that is the widest of several such stretches. But to count as hyperbolic it has to be larger in size than ε₂ in both, and no such range is 0.05 eV wide. Within that stretch it comes nearest at 6.36 eV, where ε is −1.0 + 4.4i nearly perpendicular to the bc plane and 1.2 + 5.0i at 6° from c.", "The remaining notes are on the crystal's structure and ground state.", "The crystal lies 25 meV per atom above another structure of this formula, one built by analogy with a form of BaPt₂Si₂, in space group C2/c."]}, "run_times": {"this_property": ["r²SCAN single point with independent-particle optics (5 atoms, 648 k-points, 324-point k-mesh for the optics, 77 bands, k·p interpolation between the k-points): 1.7 min on 4 vCPUs (Intel Xeon)."]}}